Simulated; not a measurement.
{"film": "amorphous In–Ga–Zn oxide (In:Ga:Zn = 1:1:4)", "defect": "one added H", "method": "Plane-wave PAW DFT in VASP 6.6.1, with the potentials In_d, Ga_d_GW, Zn, O and H, at 450 eV, in a periodic amorphous cell of about 72 metal atoms, made self-consistent at the one k-point (¼, ¼, ¼). Each run begins with a rough one in PBEsol, which in a charged cell gives a BRMIX warning, as it starts from neutral atoms. Every run is a single point at a structure that r²SCAN relaxed in our DFT code, in a cell that a learned potential had quenched. A defect's structure is a minimum from a search about one site. It needn't be the lowest there, nor its charge the stable one. The cell has one defect for about 100 O, and a uniform background cancels any charge. Its O are matched to the perfect film's by the least movement, which also names any vacant site, and a distance from the defect is from the nearest of that site and its H. The O K edge is the absorption of X-rays by one O's 1s electron, in the dipole approximation, as the mean of three polarisations. The cell is made self-consistent, without spin, with a whole 1s electron or half of one taken from that O and from the cell, in the meta-GGA r²SCAN or LAK. With that density held, the empty levels are found at four special k-points. A line's energy is its level, plus the cost in total energy of the whole hole in the same functional, plus one constant for each method, which puts crystalline ZnO's highest peak at 537.6 eV, the median of seven published spectra, which span 1.1 eV. Lines are Gaussians, 1 eV wide at half height, and there are no vibrations or excitations of a second electron. Everything is for 528 to 548 eV. The edge is where the cross-section first reaches 0.25 Mb, the mean energy is weighted by it, and a peak is a maximum that stands out by 3% of the highest. An initial-state shift is the depth of r²SCAN's 1s level with no hole, less the mean in the perfect cell. For that, the levels of the half of the atoms that lie furthest from the defect are aligned with the perfect cell's. The O is the hydroxyl's, or at a vacancy the one within 4 Å whose level the vacancy changes most, up or down. It's compared with the O at the same site of the perfect film. A film's spectrum would be the mean over all its O. The initial-state shifts aren't corrected for the charged defect's periodic images or background. In, Ga and Zn count as bonded to O within 2.65, 2.35 and 2.5 Å, and to H within 2.45, 2.2 and 2.25, and H to O within 1.3.", "film's_making": "The film is modelled by 6 cubic, periodic and stoichiometric cells of 156 atoms, with no surface and no hydrogen of their own. A learned potential cooled each from a melt, at 10 K/ps from 1,900 to 700 K, at no pressure. 2 more of this film's cells were dropped for beginning to crystallise. r²SCAN relaxed the cells to zero pressure, though a cube keeps a shear stress of about 1 GPa, and aged them: it put a vacancy (neutral, and +2) or a proton at each O, or a hydride beside each metal atom, relaxed, undid that and relaxed again, and kept any form that was over 0.04 eV lower with no O–O or metal–metal bond. A wider search can still find lower ones. A sputtered or ALD film isn't made so, and its structure may differ.", "known_errors": "At three sites in r²SCAN with a whole hole, a 3×3×3 mesh in place of the four k-points changed the cross-section by 1% on average, and moved the edge and peaks by at most 0.1 eV, though a faint peak can come or go. No larger cell was tried, and no second code has repeated a spectrum.", "lab_check": "Six measured peaks of crystalline β-Ga₂O₃, In₂O₃ and Mg(OH)₂ were compared with our nearest ones. On the scale that we had fixed beforehand, from the highest peaks of ZnO and MgO, r²SCAN's with a whole hole were 1.0 eV off on average, or 30% of the peaks' spacing, which misses our bar of 15%. That matched different peaks of MgO, so after seeing the spectra we set the scale here on ZnO alone. On it the miss is 0.5 eV (15%) with a whole hole in either functional, which is no fresh test. Half a hole does as well on the oxides, but gives no separate first peak in the hydroxide. The heights weren't checked, and we found no measured spectrum of a film like these or of a defect.", "series": "O K edges: added H atoms in amorphous In–Ga–Zn oxide (In:Ga:Zn = 1:1:4)", "cell": {"name": "cell 4, site 130", "atoms_with_no_defect": "In12 Ga12 Zn48 O84", "side_Å": 12.52, "film's_density_g/cm³": 5.7}, "charge": "+1", "hydrogen_is": "a hydroxyl", "atoms_within_4_Å_of_the_defect_or_described_below,_by_their_numbers_in_this_cell,_xyz_in_Å": "H 156: 0.00 0.00 0.00; O 84: -0.88 0.42 0.12; O 88: 0.97 -1.26 -1.02; Ga 23: -2.10 -0.87 0.78; Zn 37: -0.75 2.17 1.17; In 4: -0.98 -1.22 -2.06; O 97: -1.61 -2.28 -0.34; Ga 18: 2.27 -0.49 -2.08; O 126: -1.64 -1.63 2.41; O 127: 0.93 3.10 0.85; O 149: -0.80 0.47 -3.32; Ga 22: 1.64 -3.03 -0.73; O 118: 1.95 1.18 -2.73; O 130: -1.50 1.65 2.82; Zn 29: 2.36 0.12 2.74; Zn 27: -0.17 -2.91 2.31; Zn 34: 0.32 2.11 -3.09; O 96: 0.83 -3.58 0.85; O 142: 3.10 -1.42 1.75; O 85: -3.71 -0.01 1.00; O 106: -0.78 3.27 -1.91; O 82: -3.22 -0.88 -1.97; O 116: 0.78 -0.07 3.89", "O": "atom 84", "is": "a hydroxyl's O", "neighbours_(and_how_many_O_each_metal_has)": "Ga at 1.90 Å (4 O), Zn at 2.04 Å (4 O); H at 0.981 Å", "from_the_defect_Å": 0.98, "in_the_perfect_film": "Ga at 1.83 Å (4 O), Zn at 1.93 Å (4 O), In at 2.22 Å (6 O)", "moved_from_there_Å": 0.48, "initial-state_shift_in_r²SCAN_eV": 1.1, "of_which_the_change_from_the_perfect_film_eV": 1.55, "absorption_in_the_perfect_film": {"cross-section_in_Mb_at_every_0.5_eV_from_528_eV": {"r²SCAN, whole hole": "0.00 0.00 0.00 0.00 0.00 0.02 0.08 0.19 0.34 0.53 0.75 0.85 0.86 0.84 0.82 0.81 0.86 0.93 0.89 0.75 0.69 0.71 0.72 0.62 0.48 0.41 0.40 0.38 0.36 0.34 0.33 0.32 0.34 0.36 0.34 0.34 0.36 0.36 0.37 0.38 0.39", "r²SCAN, half a hole": "0.00 0.00 0.00 0.00 0.02 0.06 0.13 0.20 0.31 0.48 0.65 0.75 0.79 0.80 0.83 0.97 1.08 1.05 0.96 0.90 0.93 0.98 0.96 0.81 0.67 0.58 0.53 0.49 0.45 0.42 0.41 0.42 0.43 0.41 0.39 0.39 0.40 0.40 0.41 0.43 0.43", "LAK, whole hole": "0.00 0.00 0.00 0.00 0.01 0.03 0.09 0.21 0.36 0.55 0.75 0.85 0.85 0.81 0.80 0.81 0.85 0.91 0.86 0.71 0.65 0.66 0.68 0.60 0.47 0.40 0.38 0.37 0.35 0.34 0.33 0.32 0.35 0.36 0.34 0.33 0.34 0.35 0.36 0.37 0.38"}, "peaks_in_eV_(and_Mb)": {"r²SCAN, whole hole": "533.7 (0.86), 536.6 (0.93), 538.8 (0.72)", "r²SCAN, half a hole": "536.1 (1.08), 538.6 (0.99)", "LAK, whole hole": "533.7 (0.86), 536.6 (0.91), 538.8 (0.68), 544.4 (0.36)"}, "edge_eV": {"r²SCAN, whole hole": 531.72, "r²SCAN, half a hole": 531.76, "LAK, whole hole": 531.64}, "mean_energy_eV": {"r²SCAN, whole hole": 538.42, "r²SCAN, half a hole": 538.68, "LAK, whole hole": 538.36}}, "absorption_with_the_defect": {"cross-section_in_Mb_at_every_0.5_eV_from_528_eV": {"r²SCAN, whole hole": "0.00 0.00 0.00 0.00 0.00 0.00 0.00 0.00 0.00 0.02 0.06 0.15 0.31 0.49 0.73 0.96 1.06 1.06 1.02 1.18 1.54 1.67 1.44 1.01 0.68 0.60 0.57 0.49 0.40 0.34 0.31 0.34 0.35 0.29 0.26 0.28 0.32 0.36 0.37 0.35 0.33", "r²SCAN, half a hole": "0.00 0.00 0.00 0.00 0.00 0.00 0.00 0.00 0.01 0.03 0.09 0.16 0.23 0.35 0.50 0.63 0.73 0.75 0.75 0.92 1.26 1.51 1.53 1.38 1.25 1.21 1.12 0.89 0.69 0.53 0.49 0.51 0.45 0.37 0.36 0.38 0.42 0.44 0.40 0.39 0.38", "LAK, whole hole": "0.00 0.00 0.00 0.00 0.00 0.00 0.00 0.00 0.00 0.02 0.06 0.16 0.33 0.53 0.77 0.98 1.06 1.03 0.99 1.13 1.45 1.61 1.43 1.01 0.65 0.55 0.53 0.48 0.39 0.34 0.31 0.33 0.35 0.30 0.26 0.28 0.33 0.37 0.38 0.34 0.32"}, "peaks_in_eV_(and_Mb)": {"r²SCAN, whole hole": "538.4 (1.68)", "r²SCAN, half a hole": "538.8 (1.55), 546.4 (0.44)", "LAK, whole hole": "536.0 (1.06), 538.4 (1.61), 546.8 (0.38)"}, "edge_eV": {"r²SCAN, whole hole": 533.83, "r²SCAN, half a hole": 534.08, "LAK, whole hole": 533.77}, "mean_energy_eV": {"r²SCAN, whole hole": 539.29, "r²SCAN, half a hole": 540.06, "LAK, whole hole": 539.27}}, "change_from_the_perfect_film_eV": {"edge": {"r²SCAN, whole hole": 2.11, "r²SCAN, half a hole": 2.32, "LAK, whole hole": 2.13}, "mean energy": {"r²SCAN, whole hole": 0.87, "r²SCAN, half a hole": 1.39, "LAK, whole hole": 0.9}}, "run_times": ["r²SCAN ground state, with core levels and field gradients, in VASP, 2 runs (156 to 157 atoms): 666 to 682 s each on 16 vCPUs (AMD EPYC).", "r²SCAN single point with a core hole, and its absorption at that density, in VASP, 2 runs (156 to 157 atoms): 1,564 to 2,696 s each on 16 vCPUs (AMD EPYC, Intel Xeon).", "r²SCAN single point with half a core hole, and its absorption at that density, in VASP, 2 runs (156 to 157 atoms): 1,842 to 3,261 s each on 16 vCPUs (AMD EPYC, Intel Xeon).", "LAK single point with a core hole, and its absorption at that density, in VASP, 2 runs (156 to 157 atoms): 1,649 to 1,734 s each on 16 vCPUs (AMD EPYC, Intel Xeon).", "LAK ground state, with core levels and field gradients, in VASP, 2 runs (156 to 157 atoms): 518 to 687 s each on 16 vCPUs (Intel Xeon)."]}